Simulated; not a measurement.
{"formula": "YInGaSn", "space_group": "Pmmm", "property": "relaxed structure and formation energy", "method": {"name": "r²SCAN", "program": "dft", "known_error": "On alloys and other crystals with few anions or none in our tests, it missed measured formation enthalpies by 0.05 eV per atom and volumes by 1.5% on average. Its competing phases and elements may have used any of our builds. Put on one zero, their energies agreed within 0.13 meV per atom in nine of ten, but about one magnetic run in fifty ended in another state."}, "notes": ["A learned potential took the relaxation's first steps, and DFT finished it. No distortion of lower symmetry was looked for, except any that an order of spins or orbitals brings, so the crystal may be unstable against one.", "The values with spin–orbit coupling rest on a further run, with no atom moved. All the others leave it out.", "The hull is built from a list of measured and predicted phases of these elements, in the same method. Most of those were relaxed by a learned potential and then loosely by DFT, which in a few left the potential's cell as it was.", "In our tests the cohesive energies of 22 transition metals missed by 0.4 eV per atom on average, and a compound carries its elements' errors in proportion.", "The states at the Fermi level are averaged over about 0.1 eV.", "Our list of phases has no other structure of this formula, so none was compared.", "r²SCAN puts grey tin, the reference for Sn, about 0.1 eV per atom too far below white tin, the metal (against the real difference in Mehl et al., arXiv:2010.07168). So a metal's formation energy can be about 0.1 eV too high for each Sn atom, as our fit to measured intermetallics also finds, with a wide scatter. That changes its energy above the hull only where elemental Sn is a competing phase."], "values": {"formation_energy_eV_per_atom": -0.487, "energy_above_hull_meV_per_atom": 59, "cohesive_energy_eV_per_atom": 3.64, "band_gap_eV": 0.0, "states_at_fermi_level_per_eV_per_atom": 0.38, "unenhanced_sommerfeld_coefficient_mJ_per_K2_per_mol_of_atoms": 0.9, "density_g_per_cm3": 6.99, "volume_Å3_per_atom": 23.29, "magnetic_order": "none", "formation_energy_with_spin_orbit_eV_per_atom": -0.489, "band_gap_with_spin_orbit_eV": 0.0, "states_at_fermi_level_with_spin_orbit_per_eV_per_atom": 0.39, "dimensions_of_bonding": 3, "is_polar": false, "nearest_neighbours_Å": {"In–Sn": 3.13, "Y–Ga": 3.13}, "neighbours": {"Y": "4 Ga at 3.13 Å, 4 Sn at 3.23 Å and 4 In at 3.27 Å [cuboctahedron]", "In": "4 Sn at 3.13 Å, 4 Ga at 3.23 Å and 4 Y at 3.27 Å", "Ga": "4 Y at 3.13 Å, 4 In at 3.23 Å and 4 Sn at 3.27 Å [cuboctahedron]", "Sn": "4 In at 3.13 Å, 4 Y at 3.23 Å and 4 Ga at 3.27 Å [cuboctahedron]"}, "lowest_mixture_of_other_formulas": [{"formula": "YGa2", "space_group": "P6/mmm", "share_of_atoms": 0.375, "formation_energy_eV_per_atom": -0.773, "structure_is_from": "the Materials Project"}, {"formula": "YIn3", "space_group": "Pm-3m", "share_of_atoms": 0.333, "formation_energy_eV_per_atom": -0.528, "structure_is_from": "the Materials Project"}, {"formula": "Y2Sn5", "space_group": "Pmmn", "share_of_atoms": 0.146, "formation_energy_eV_per_atom": -0.549, "structure_is_by_analogy": true}, {"formula": "Sn", "share_of_atoms": 0.146}], "energy_above_that_mixture_meV_per_atom": 59}, "structure": {"cell": {"a": 4.37, "b": 4.473, "c": 4.766}, "sites": [["Y", "1a", 0, 0, 0], ["In", "1g", 0, 0.5, 0.5], ["Ga", "1f", 0.5, 0.5, 0], ["Sn", "1d", 0.5, 0, 0.5]], "relaxed_in": "r²SCAN", "before_relaxation": {"source": "a calculated one from the Alexandria database", "space_group": "Pmmm", "cell": {"a": 4.375, "b": 4.519, "c": 4.803}, "sites": [["Y", "1a", 0, 0, 0], ["In", "1g", 0, 0.5, 0.5], ["Ga", "1f", 0.5, 0.5, 0], ["Sn", "1d", 0.5, 0, 0.5]]}}, "notes_on_the_results": {"notes": ["The formation energy is relative to hcp Y (ferromagnetic in r²SCAN, unlike the real metal; the moments lower that metal by about 40 meV per Y atom), tetragonal In, α-Ga and grey Sn.", "No lower state came from starting with parallel or opposed spins."]}, "run_times": {"relaxation_and_ground_state": ["The learned potential PET-MAD, first guess at the structure, which DFT may not use (4 atoms): 23 s on 4 vCPUs (AMD EPYC).", "r²SCAN single point, 10 runs: from 6 s (4 atoms, 320 k-points, light settings) to 13 s (8 atoms, 160 k-points, spin-polarised, light settings) on 4 vCPUs (AMD EPYC), summing to 97 s.", "r²SCAN relaxation (4 atoms, 392 k-points, 8 steps): 16 s on 4 vCPUs (AMD EPYC).", "r²SCAN relaxation (4 atoms, 2,200 k-points, 5 steps): 14 s on 16 vCPUs (AMD EPYC).", "r²SCAN single point with band energies (4 atoms, 490 k-points, bands at 390 k-points): 14 s on 4 vCPUs (AMD EPYC).", "r²SCAN single point with density of states (4 atoms, 1,458 k-points): 23 s on 4 vCPUs (AMD EPYC).", "r²SCAN+SOC single point with density of states (4 atoms, 1,458 k-points): 22 s on 16 vCPUs (AMD EPYC).", "Together these used 21 vCPU-minutes."]}}